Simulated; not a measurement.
{"formula": "Lu2Ge2O7", "space_group": "P-1", "property": "point defect", "of": {"defect": "Ge on Lu's site", "site": ["Lu", "2i", 0.2313, 0.4462, 0.2434]}, "method": {"name": "DD-RSH-CAM supercell at one k-point, with the atoms held where r²SCAN left them after a search in PBEsol, and corrected for its size", "program": "VASP 6.6.1, with our DFT code for the band gap and the permittivities, and pydefect 0.10.1 for the correction"}, "notes": ["Charges from +1 to −1 were calculated, in a supercell of 88 atoms whose images lie 9.9 Å apart. There, at one mean-value k-point, away from Γ, VASP relaxed twelve defect structures with PBEsol, and then, with r²SCAN, the best at each charge that the defect held. A relaxation stops, often at its first step in the second functional, once it is predicted to gain under 4 meV more in the first or 8 meV in the second, and that gain is counted. One that runs out of steps may have up to 50 meV left. The size correction (after Kumagai and Oba) uses a static permittivity of 11.0 to 14.9 by axis. Of two sites it is on the one that is lowest at a charge of +1, by 0.16 eV in PBEsol. Its other charges were started only there, and on another site its levels may differ.", "Only the nearest neighbours are listed, so longer bonds may be left out.", "In our tests on nine oxides of Zn, Cd or main-group metals, DD-RSH-CAM's gap was always wider than the measured one, by 0.7 eV on average. So this gap may be too wide, and levels may lie nearer one edge or both than is given.", "The remaining notes are on the crystal's structure and ground state.", "The gap in r²SCAN is typically 20 to 30% too narrow, by our tests."], "caution": "Some of these results are doubtful; see the notes after them.", "values": {"host_band_gap_eV": 6.91, "stable_charges": [1, -1], "transition_levels": [{"charges": "+1/-1", "above_valence_band_eV": 4.15, "below_conduction_band_eV": 2.76}]}, "structure": {"cell": {"a": 6.583, "b": 6.795, "c": 6.824, "alpha": 83.87, "beta": 63.16, "gamma": 82.19}, "sites": [["Lu", "2i", 0.2313, 0.4462, 0.2434], ["Lu", "2i", 0.2447, 0.8444, 0.8366], ["Ge", "2i", 0.2302, 0.9387, 0.3514], ["Ge", "2i", 0.298, 0.3336, 0.7299], ["O", "2i", 0.0385, 0.9008, 0.6403], ["O", "2i", 0.1369, 0.1613, 0.9271], ["O", "2i", 0.1435, 0.4632, 0.5959], ["O", "2i", 0.2555, 0.7657, 0.1692], ["O", "2i", 0.3516, 0.5114, 0.87], ["O", "2i", 0.3921, 0.1442, 0.2453], ["O", "2i", 0.4481, 0.7937, 0.4518]], "relaxed_in": "r²SCAN", "starting_structure": "a calculated one from the Open Quantum Materials Database"}, "ground_state": {"method": "r²SCAN", "program": "our DFT code", "energy_above_hull_meV_per_atom": 46, "magnetic_order": "none"}, "notes_on_the_results": {"notes": ["VASP then ran DD-RSH-CAM on three of the defect's structures and on the perfect cell, with the atoms held. Those are the states that were stable in r²SCAN or might become so, and the hybrid hasn't tested any other charge. The valence-band top is the perfect cell's highest level, moved by r²SCAN's step from its k-point to the true top, and the gap of 6.9 eV is DD-RSH-CAM's by our DFT code. DD-RSH-CAM's share of exact exchange falls from 100% at short range to 27% at long range, which is the inverse of the crystal's electronic permittivity, and is half way between at 0.3 Å.", "As the Fermi level rises through the gap, the defect's charge goes from +1 to −1. (+1/−1) lies 4.15 eV above the valence-band top and 2.76 eV below the conduction-band bottom. It takes more than one electron at once (negative U), and there the charge 0 lies 0.31 eV higher.", "Counting from the valence-band top, the study from r²SCAN's energies, in HSE06's gap of 5.3 eV, has (+1/−1) at 2.99 eV. That puts (+1/−1) 2.31 eV below HSE06's conduction-band bottom.", "At a charge of +1, it has 5 O at 1.85 to 1.98 Å, where Lu had 6 O at 2.18 to 2.54 Å (of which 1 O is now 3.06 Å away), and lies 0.3 Å off the site. At a charge of −1, it has 3 O at 2.03 to 2.10 Å, where Lu had 6 O at 2.18 to 2.54 Å (of which 3 O are now 2.50 to 3.06 Å away), and lies 0.3 Å off the site.", "At a charge of +1, DD-RSH-CAM leaves a force of 0.9 eV/Å, net of any in the perfect cell, on an atom, so that state might gain up to some tenths of an eV by relaxing.", "The remaining notes are on the crystal's structure and ground state.", "The crystal's relaxation began in space group P1 with 22 atoms in the primitive cell, and ended within 0.03 Å of the higher symmetry of space group P-1.", "The crystal lies 46 meV per atom above another structure of this formula, one built by analogy with a form of Ho₂Ge₂O₇, in space group Fd-3m.", "Another structure of this formula, a measured one (COD 1563634) in space group P4_12_12, lies 28 meV per atom below the crystal."], "on_the_method": {"known_error": "This sort of defect wasn't checked systematically, but donors' levels deeper than 0.1 eV were 0.4 eV from measured ones on average, and anion vacancies' 0.2 eV."}}, "run_times": {"this_property": ["Our DFT code, r²SCAN DFPT permittivity and Born charges with their ground state (22 atoms, 36 k-points, further k-points of its own for the field's response): 48 s on 16 vCPUs (Intel Xeon).", "Our DFT code, RPA@r²SCAN dielectric matrix at one q-point with its ground state (22 atoms, 4 k-points, 1,124 empty bands, 150 eV screening cutoff): 52 s on 16 vCPUs (Intel Xeon).", "Our DFT code, DD-RSH-CAM single point (22 atoms, 3×3×3 k-mesh): 3.5 min on 16 vCPUs (Intel Xeon).", "Our DFT code, DD-RSH-CAM's screened stand-in single point with band energies (22 atoms, 3×3×3 k-mesh, bands at 1 k-point): 2.5 min on 16 vCPUs (Intel Xeon).", "Our DFT code, r²SCAN single point (22 atoms, 36 k-points): 20 s on 4 vCPUs (AMD EPYC).", "Our DFT code, r²SCAN single point (22 atoms, 180 k-points): 25 s on 16 vCPUs (AMD EPYC).", "Our DFT code, HSE06 single point with band energies (22 atoms, 3×3×3 k-mesh, bands at 1 k-point): 1.9 min on 16 vCPUs (AMD EPYC).", "Our DFT code, r²SCAN single point with band energies (22 atoms, 80 k-points, bands at 4 k-points): 16 s on 16 vCPUs (AMD EPYC).", "Our DFT code, r²SCAN DFPT Γ-point phonons, permittivity and Born charges with their ground state (22 atoms, 36 k-points, further k-points of its own for the field's response): 54 s on 16 vCPUs (AMD EPYC).", "pydefect, finite-size charge corrections, 13 runs: 2 to 4 s each on 4 vCPUs, summing to 32 s.", "Its runs, timed or not, include those on the perfect crystal, and the semilocal search for the defect's structures."]}}